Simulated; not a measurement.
{"formula": "Ca3Pt7Cu2", "space_group": "R-3m", "property": "relaxed structure and formation energy", "method": {"name": "r²SCAN", "program": "our DFT code", "known_error": "On alloys and other crystals with few anions or none in our tests, it missed measured formation enthalpies by 0.05 eV per atom and volumes by 1.5% on average. Its competing phases and elements may have used any of our builds. Put on one zero, their energies agreed within 0.13 meV per atom in nine of ten, but about one magnetic run in fifty ended in another state."}, "notes": ["A learned potential took the relaxation's first steps, and DFT finished it. No distortion of lower symmetry was looked for, except any that an order of spins or orbitals brings, so the crystal may be unstable against one.", "The values with spin–orbit coupling rest on a further run, with no atom moved. All the others leave it out. In our tests on six compounds, our DFT code and VASP differed by 0.01 eV per atom on average in the coupling's effect on the formation energy.", "The hull is built from a list of measured and predicted phases of these elements, in the same method. Most of those were relaxed by a learned potential and then loosely by DFT, which in a few left the potential's cell as it was.", "In our tests the cohesive energies of 22 transition metals missed by 0.4 eV per atom on average, and a compound carries its elements' errors in proportion.", "The states at the Fermi level are averaged over about 0.1 eV.", "A label such as Ca1 counts that element's sites, in the structure's order.", "The formation energy is relative to fcc Ca, fcc Pt and fcc Cu.", "Our list of phases has no other structure of this formula, so none was compared."], "values": {"formation_energy_eV_per_atom": -0.796, "energy_above_hull_meV_per_atom": 15, "cohesive_energy_eV_per_atom": 5.28, "band_gap_eV": 0.0, "states_at_fermi_level_per_eV_per_atom": 0.55, "unenhanced_sommerfeld_coefficient_mJ_per_K2_per_mol_of_atoms": 1.29, "density_g_per_cm3": 12.55, "volume_Å3_per_atom": 17.78, "magnetic_order": "none", "formation_energy_with_spin_orbit_eV_per_atom": -0.775, "band_gap_with_spin_orbit_eV": 0.0, "states_at_fermi_level_with_spin_orbit_per_eV_per_atom": 0.54, "dimensions_of_bonding": 3, "is_polar": false, "nearest_neighbours_Å": {"Pt–Cu": 2.57, "Pt–Pt": 2.67, "Ca–Pt": 3.1, "Ca–Cu": 3.11}, "neighbours": {"Ca1": "6 Cu at 3.11 Å, 12 Pt at 3.39 Å and 2 Ca at 3.59 Å", "Ca2": "12 Pt (6 at 3.10, 3 at 3.18 and 3 at 3.24 Å) and 4 Ca (3 at 3.37 and 1 at 3.59 Å)", "Pt1": "6 Pt at 2.70 Å and 6 Ca at 3.18 Å [icosahedron]", "Pt2": "2 Cu at 2.57 and 2.58 Å, 5 Pt (2 at 2.67, 1 at 2.70 and 2 at 2.71 Å) and 5 Ca (2 at 3.10, 1 at 3.24 and 2 at 3.39 Å) [icosahedron]", "Cu": "6 Pt (3 at 2.57 and 3 at 2.58 Å), 3 Ca at 3.11 Å and 3 Cu at 3.11 Å"}, "lowest_mixture_of_other_formulas": [{"formula": "CaPt2", "space_group": "Fd-3m", "share_of_atoms": 0.75, "formation_energy_eV_per_atom": -1.024, "structure_is_from": "the Materials Project"}, {"formula": "PtCu3", "space_group": "Pm-3m", "share_of_atoms": 0.167, "formation_energy_eV_per_atom": -0.158, "structure_is_from": "the Materials Project"}, {"formula": "PtCu", "space_group": "R-3m", "share_of_atoms": 0.083, "formation_energy_eV_per_atom": -0.184, "structure_is_from": "the Materials Project"}], "energy_above_that_mixture_meV_per_atom": 15}, "structure": {"cell": {"a": 5.383, "c": 25.507}, "sites": [["Ca", "3a", 0, 0, 0], ["Ca", "6c", 0, 0, 0.1409], ["Pt", "3b", 0, 0, 0.5], ["Pt", "18h", 0.1653, 0.8347, 0.2527], ["Cu", "6c", 0, 0, 0.3333]], "relaxed_in": "r²SCAN", "before_relaxation": {"source": "a calculated one from the Alexandria database", "space_group": "R-3m", "cell": {"a": 5.444, "c": 25.675}, "sites": [["Ca", "3a", 0, 0, 0], ["Ca", "6c", 0, 0, 0.1406], ["Pt", "3b", 0, 0, 0.5], ["Pt", "18h", 0.1651, 0.8349, 0.2523], ["Cu", "6c", 0, 0, 0.3334]]}}, "notes_on_the_results": {"notes": ["The relaxed crystal is itself among the listed phases, one from Alexandria.", "No lower state came from starting with parallel spins."]}, "run_times": {"relaxation_and_ground_state": ["The learned potential PET-MAD, first guess at the structure, which DFT may not use (12 atoms): 12 s on 4 vCPUs (AMD EPYC).", "Our DFT code, r²SCAN single point, 5 runs (12 atoms): from 11 s (196 k-points, light settings) to 27 s (500 k-points) on 4 vCPUs (Intel Xeon), summing to 99 s.", "Our DFT code, r²SCAN relaxation (12 atoms, 196 k-points, 5 steps): 9 s on 16 vCPUs (AMD EPYC).", "Our DFT code, r²SCAN single point with band energies (12 atoms, 242 k-points, bands at 150 k-points): 13 s on 16 vCPUs (AMD EPYC).", "Our DFT code, r²SCAN single point with density of states (12 atoms, 108 k-points, 864-point k-mesh for the density of states): 9 s on 16 vCPUs (AMD EPYC).", "Our DFT code, r²SCAN+SOC single point with density of states (12 atoms, 108 k-points, 864-point k-mesh for the density of states): 35 s on 16 vCPUs (AMD EPYC).", "Together these used 25 vCPU-minutes."]}}